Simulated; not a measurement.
{"formula": "NaBrO3", "space_group": "P2_13", "property": "sound speeds, the Debye temperature, and rough estimates of the thermal conductivity", "method": {"name": "Christoffel's equation for sound, starting from the crystal as relaxed in optB88-vdW", "program": "VASP 6.6.1", "run_in": "optB88-vdW", "by_quantity": ["Debye temperature, longitudinal speed of sound, transverse speed of sound: optB88-vdW, from the elastic constants"], "in_general": "The elastic constants, from strained cells in the ground state's own method, give the speeds and the Debye temperature. Cahill's model gives the conductivity of a glass, and Slack's formula a rough one for the crystal, with no scattering calculated and the anharmonicity guessed from Poisson's ratio. In our test on 51 measured crystals, with r²SCAN's elastic constants, Slack's was typically off by a factor of 2.6, either way. The ground state's own program gives the stresses. Our own scripts fit the elastic constants to them, and apply the published formulas."}, "structure": {"cell": {"a": 6.68}, "sites": [["Na", "4a", 0.0771, 0.0771, 0.0771], ["Br", "4a", 0.4035, 0.4035, 0.4035], ["O", "12b", 0.0081, 0.2174, 0.3993]], "relaxed_in": "optB88-vdW", "starting_structure": "a measured one from the Crystallography Open Database"}, "values": {"longitudinal_sound_speed_of_a_polycrystal_in_km/s": 4.21, "shear_sound_speed_of_a_polycrystal_in_km/s": 2.41, "Debye_mean_of_the_sound_speeds_in_km/s": 2.67, "highest_sound_speed_in_any_direction_in_km/s": 4.39, "lowest_sound_speed_in_any_direction_in_km/s": 2.27, "acoustic_impedance_of_a_polycrystal_in_MRayl": 14.2, "Debye_temperature_from_the_elastic_constants_in_K": 324, "least_lattice_thermal_conductivity_at_300_K_by_Cahill's_model_in_W/(m_K)": 0.77, "lattice_thermal_conductivity_at_300_K_by_Slack's_formula_in_W/(m_K)": 1.6}, "notes_on_the_results": {"notes": ["Sound, from the elastic constants by VASP's optB88-vdW: in a polycrystal 4.21 km/s lengthwise and 2.41 in shear, from a bulk modulus of 33.6 GPa, a shear modulus of 19.6 GPa and a density of 3.36 g/cm³. Its acoustic impedance is 14.2 MRayl.", "The three waves' speeds in km/s are 4.39, 2.27 and 2.27 along a. Over all directions they range from 2.27 to 4.39.", "Debye temperature: 324 K, from a mean speed of 2.67 km/s, which is over the single crystal's directions and weights the slowest waves most.", "Cahill's model gives 0.77 W/(m K) at 300 K for the conductivity that its lattice would have as a glass, which is roughly the least that it could have.", "Slack's formula gives 1.6 W/(m K) at 300 K, for 20 atoms in the primitive cell and a Grüneisen parameter of 1.53, which is only guessed from Poisson's ratio, 0.26. No scattering of phonons was calculated."]}, "run_times": {"this_calculation": ["The learned potential PET-OMat, finite-difference Hessian to precondition DFT's relaxation, 3 runs (20 atoms): 8 to 9 s each on 4 vCPUs (AMD EPYC), summing to 26 s.", "VASP, optB88-vdW relaxation in a fixed cell for the elastic constants, 3 runs (20 atoms, 54 k-points): from 81 s (2 steps) to 3.5 min (4 steps) on 32 vCPUs (AMD EPYC), summing to 7.6 min.", "Together these used 4.1 vCPU-hours."]}}